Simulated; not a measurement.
{"formula": "Mg6HgPb2", "space_group": "P-62m", "property": "optical response and colour of a metal", "method": {"name": "r²SCAN", "program": "dft", "known_error": "In our tests on 21 metals, its reflectance near 633 nm missed the measured one by 4 percentage points in the median, but by 19 to 28 in copper, TiN and AuAl₂, and in an earlier test by 38 in VN."}, "notes": ["The spectrum is that of independent particles, without local fields or spin–orbit coupling. The free electrons' damping isn't calculated, but taken as 0.1 eV. The transitions between bands are smeared by 0.1 eV, and their lifetimes, which would smooth peaks and dips, are left out.", "A reflectance is a flat surface's at normal incidence, and the colour is that of its mirror reflection in daylight. They and ε are means over polarisations. The film is free-standing and has that mean ε, and the sunlight is AM1.5G. The sphere is far smaller than the wavelength, and a value for a range is a mean over photon energy. The dip is the lowest clear local minimum from 390 to 750 nm, and its place is only rough.", "The lowest plasmon is taken as the first energy at which ε₁ rises through zero with an ε₂ under 2, or under 5 if that zero is sharp. The strongest peak of energy loss can lie far higher. Over 8 eV ε₁ often grazes zero, so the plasmon can be many eV wide, and another zero could have counted. Its energy hasn't been tested against measurement."], "structure": {"cell": {"a": 7.91, "c": 3.871}, "sites": [["Mg", "3f", 0.3722, 0, 0], ["Mg", "3g", 0.7436, 0, 0.5], ["Hg", "1a", 0, 0, 0], ["Pb", "2d", "1/3", "2/3", 0.5]], "relaxed_in": "r²SCAN", "starting_structure": "a calculated one from the Open Quantum Materials Database"}, "values": {"unscreened_plasma_energy_of_free_electrons_eV": 4.64, "least_unscreened_plasma_energy_over_polarisations_eV": 2.42, "polarisation_of_plasmon_and_onset": "along c", "lowest_plasmon_eV": 11.28, "interband_onset_eV": null, "reflectance_percent": {"450 nm": 69, "550 nm": 74, "633 nm": 72, "650 nm": 71}, "permittivity_at_633_nm": {"ε1": -9.5, "ε2": 51}, "dip_in_reflectance": {"wavelength_nm": 460, "reflectance_percent": 69}, "interband_ε2": {"0.5 eV": 9.9, "0.75 eV": 10, "1 eV": 31, "1.25 eV": 33, "1.5 eV": 40, "2 eV": 48, "3 eV": 17, "5 eV": 2.5}, "plasmonic_quality_−ε1/ε2_at_633_nm": 0.19, "colour_CIELAB": {"L*": 88, "a*": -1, "b*": 2, "C*": 2}, "sunlight_absorbed_by_an_opaque_piece_percent": 32, "daylight_through_a_10_nm_film_percent": 10, "width_of_hyperbolic_range_eV": 0.45, "absorption_of_a_small_sphere_in_water_um2_per_um3": {"400 to 700 nm": 8.6, "700 to 1350 nm": 2.7}, "mean_interband_ε2_from_800_to_2500_nm": 25}, "ground_state": {"method": "r²SCAN", "program": "dft", "energy_above_hull_meV_per_atom": 31, "magnetic_order": "none"}, "notes_on_the_results": {"notes": ["The free electrons' plasma energy is 4.64 eV (2.4 across c and 7.3 along c). The plasmon is given for light polarised along c, where the crystal conducts best. With the transitions between bands, the lowest plasmon lies at 11.28 eV, where that polarisation's ε₁ rises through zero and ε₂, with the free electrons' part, is 0.48.", "Up to 8 eV, the mean ε₂ of the transitions between bands has a local peak of 55 at 1.8 eV. For light polarised along c, the ε₂ of the transitions between bands is already over 1 at 0.3 eV, the lowest energy that is looked at, so no onset is given. A clear window, in which it stays under 1 just above the plasmon, is looked for only where the plasmon lies under 5 eV.", "The absorption of a small sphere of it in water has no strong, clear peak between 0.5 and 5 eV, but rises to 115 μm² per μm³ by 5 eV. The sphere's plasmon needs ε₁ near −3.5 and a small ε₂.", "From 0.51 eV to 0.96 eV the crystal is hyperbolic: ε₁ is negative for one polarisation and positive for another, and in both larger in size than ε₂. The loss matters least at 0.75 eV, where ε is 36 + 12i across c and −60 + 21i along c. Its lower end is set by the positive ε₁, and just beyond it ε is 15 + 17i across c. Its upper end is set by the negative ε₁, and just beyond it ε is −25 + 25i along c."]}, "run_times": {"this_property": ["r²SCAN single point with independent-particle optics (9 atoms, 396 k-points, 116 bands, k·p interpolation between the k-points): 53 s on 4 vCPUs (AMD EPYC)."]}}